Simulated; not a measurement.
{"formula": "Mg", "space_group": "P6_3/mmc", "property": "phonon-limited electrical resistivity", "method": {"name": "Harmonic phonons and their coupling to the electrons by linear response in r²SCAN, without spin–orbit coupling, and then the Boltzmann equation, whose result our own script scales to the converged plasma energy", "program": "dft", "known_error": "In our tests it gave 0.8 to 1.4 times the measured resistivities of 15 elements, and over twice that of Cd."}, "notes": ["The mesh of phonons stands for a supercell 13 Å wide. The electrons' smearing of 0.4 eV, with which the phonons were calculated, can hide a weak charge-density wave. For the sums over the Fermi surface, the phonons and their coupling were interpolated onto a much denser mesh.", "The resistivity that is given without an axis is the inverse of the conductivity's mean over directions, the mean free path is a mean too, and the plasma energy a root mean square.", "In our tests on 20 superconductors, λ in r²SCAN was typically 1.5 times the value inferred from experiment."], "caution": "Some of these results are doubtful; see the notes after them.", "values": {"resistivity_300K_microohm_cm": 4.1, "resistivity_by_axis_300K_microohm_cm": {"a": 4.4, "c": 3.7}, "resistivity_rise_300K_percent_per_K": 0.38, "resistivity_77K_microohm_cm": 0.52, "resistivity_of_8nm_wire_along_best_of_three_axes_300K_microohm_cm": 13, "current_weighted_mean_free_path_300K_nm": 27, "drude_lifetime_300K_fs": 22, "electronic_thermal_conductivity_by_wiedemann_franz_300K_W_per_m_K": 180, "plasma_energy_eV": 7.4, "plasma_energy_by_axis_eV": {"a": 7.2, "c": 7.8}, "root_mean_square_fermi_speed_1e6_m_per_s": 1.12, "states_of_both_spins_at_fermi_level_per_eV_per_atom": 0.38, "electron_phonon_coupling_lambda": 0.23, "transport_electron_phonon_coupling": 0.2, "phonon_energy_below_which_half_of_the_transport_coupling_lies_meV": 23, "phonon_energy_below_which_half_of_the_resistivity_at_77K_lies_meV": 18}, "measured": ["The measured resistivity is 4.39 μΩ cm, at 293 K (quoted by Wikipedia).", "The measured resistivity is 3.84 μΩ cm, along c, at 293 K, from critically evaluated measurements, on single crystals (assessed by Chi, Journal of Physical and Chemical Reference Data, 1979).", "The measured resistivity is 4.55 μΩ cm, in the basal plane, at 293 K, from critically evaluated measurements, on single crystals (assessed by Chi, Journal of Physical and Chemical Reference Data, 1979).", "A measured resistivity includes scattering by defects, and in a magnet by spins.", "Measured: electron–phonon coupling constant 0.29 (hcp, tunnelling, proximity tunnel effect).", "Measured: electron–phonon coupling constant 0.35.", "Measured: electron–phonon coupling constant 0.35 (empirical, from tunnelling, Tc and specific heat).", "Measured: resistivity 4.47 μΩ cm (273 K).", "Measured: resistivity 4.48 μΩ cm (hcp, in the basal plane, 298 K).", "Measured: resistivity 3.94 μΩ cm (single crystal, along c, 300 K).", "Measured: resistivity 4.46 μΩ cm (hcp, 293 K).", "Measured: resistivity 3.85 μΩ cm (single crystal, along c, 298 K).", "Measured: resistivity 4.45 μΩ cm (hcp, polycrystal, 293 K).", "Measured: resistivity 3.77 μΩ cm (single crystal, along c, 291 K)."], "structure": {"cell": {"a": 3.18, "c": 5.155}, "sites": [["Mg", "2c", "1/3", "2/3", 0.25]], "relaxed_in": "r²SCAN", "starting_structure": "a measured one from the Crystallography Open Database"}, "ground_state": {"method": "r²SCAN", "program": "dft", "energy_above_hull_meV_per_atom": 0, "magnetic_order": "none"}, "notes_on_the_results": {"notes": ["In μΩ cm, the resistivity is 1207 times the transport coupling, λ_tr, over the square of the plasma energy in eV, times 0.94 for how fully 300 K excites the phonons, and times 0.99 for the rest: the current favours the states that scatter least, and the bands change within kT of the Fermi level. The rise with temperature and the value at 77 K are by Ziman's formula, which at 77 K lay 10 to 80% above the full Boltzmann equation in our tests.", "The wire is a square one along c, the best of three directions at right angles, whose walls scatter every electron diffusely. Wires in other directions may differ: in our two tests on cubic metals, they gave up to 7% more in NiAl, and about twice as much in ReO₃.", "The mean free path isn't scaled to the converged plasma energy, and its convergence with the mesh for the Fermi surface wasn't checked. With an eighth of the points on the mesh for the Fermi surface, the resistivity comes out 7% higher, and changes by up to 8% along single directions, and the wire's differs by 3%. That is usually mostly the coarser mesh's own error, and no error bar. The full mesh's density of states is within 3% of the converged one. The phonons' own mesh wasn't refined. At q = (0, 0, 0.5) and q = (0.5, 0, 0.5) in the reciprocal axes of the cell that is given, where a distortion would double the primitive cell, the phonons are merely interpolated, so an instability there could be missed."]}, "run_times": {"this_property": ["r²SCAN single point (2 atoms, 245 k-points): 4 s on 4 vCPUs (AMD EPYC).", "r²SCAN relaxation, 2 runs (2 atoms, 4 steps): 8 s (2,560 k-points) and 15 s (5,733 k-points) on 4 vCPUs (AMD EPYC).", "r²SCAN DFPT electron–phonon coupling with its ground state, Boltzmann resistivity and Eliashberg equations (2 atoms, 1,296 k-points, 48-point q-mesh, 24,576-point fine k- and q-mesh): 5.7 min on 16 vCPUs (AMD EPYC).", "Together these used 94 vCPU-minutes."]}}